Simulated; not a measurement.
{"formula": "SrEu(CN2)I2", "space_group": "Cm", "property": "Mössbauer parameters", "of": {"nucleus": "151Eu"}, "method": {"name": "r²SCAN", "program": "dft", "known_error": "In our tests its isomer shifts missed 26 measured ones by 1.3 mm/s on average, of a range of 14."}, "notes": ["The parameters are for atoms at rest. Velocities are for the γ ray of 21.54 keV. The coupling is eQVzz, for the ground level's tabulated quadrupole moment Q of +903 mb (Stone, IAEA, INDC(NDS)-0833, 2021).", "The isomer shift is against EuF₃, from the density at the nucleus by a straight line that is fitted to the measured shifts of 26 sites. It spreads the shifts of Eu(II) about half as widely again as they are measured. For Eu(III) it has held only in oxides and a fluoride. Beside Cl and Br, r²SCAN left that ion partly divalent, and its shift 4 mm/s too low. We haven't compared this nucleus's calculated couplings with measured ones.", "Spin–orbit coupling is left out, which can move the gradients at and beside Eu and I. In our tests it moved some heavy elements' by next to nothing, and Bi's in Bi₂Se₃ by over half.", "The gradients are those of the magnetic state, whose order, uneven filling of the orbitals or slight distortion can give a site a gradient or an asymmetry that the structure's symmetry forbids.", "The remaining notes are on the crystal's structure and ground state.", "r²SCAN can make the volume of a compound of divalent Eu 5% too small.", "r²SCAN puts europium's filled 4f states too high, so the real gap may be much wider than r²SCAN's.", "With spin–orbit coupling a gap in r²SCAN is usually too narrow, so it needn't be nearer the real one than the gap without.", "r²SCAN can choose the wrong magnetic order, or give one to a crystal that really has none."], "caution": "The crystal's structure or ground state is in some doubt; see the notes after the results.", "structure": {"cell": {"a": 9.66, "b": 4.337, "c": 9.756, "beta": 95.38}, "sites": [["Sr", "2a", 0, 0, 0], ["Eu", "2a", 0.3721, 0, 0.6687], ["C", "2a", 0.6855, 0, 0.8323], ["N", "2a", 0.5667, 0, 0.8683], ["N", "2a", 0.8044, 0, 0.7966], ["I", "2a", 0.0566, 0, 0.5108], ["I", "2a", 0.3159, 0, 0.1628]], "relaxed_in": "r²SCAN", "starting_structure": "a calculated one from the Open Quantum Materials Database"}, "values": {"sites": {"Eu": {"isomer_shift_mm_per_s": -13.3, "quadrupole_coupling_mm_per_s": 9.85, "Vzz_1e21_V_per_m2": 7.84, "asymmetry": 0.72, "Vzz_axis": "at 75° to its shortest bond (to N)"}}}, "ground_state": {"method": "r²SCAN", "program": "dft", "energy_above_hull_meV_per_atom": 1, "magnetic_order": "ferromagnetic", "kind_of_order_is_decided_in_this_method": false}, "notes_on_the_results": {"notes": ["No hyperfine field is given, since in our tests at Eu and Gd its contact part was 3 to 8 times the whole measured field.", "The remaining notes are on the crystal's structure and ground state.", "The crystal's relaxation moved far from the starting structure.", "The magnetic order is undecided, since the lowest states are too close to rank with confidence.", "The gap depends on the order: in r²SCAN and on the same k-points, another state, with opposed spins and no net moment, has a gap that is 0.07 eV wider."]}, "run_times": {"this_property": ["r²SCAN single point with electric field gradients (7 atoms, 192 k-points, spin-polarised): 2.6 min on 4 vCPUs (Intel Xeon)."]}}